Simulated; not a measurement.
{"formula": "Cu2Au4Ge", "space_group": "Cmmm", "property": "band gap", "method": {"name": "HSE06, without phonons or spin–orbit coupling", "program": "dft", "known_error": "In our tests HSE06 closed several narrow gaps, of up to 0.3 eV, and an optical one of 0.75 eV. A zero can also be false where the real crystal has a lower symmetry."}, "structure": {"cell": {"a": 7.376, "b": 7.49, "c": 4.179}, "sites": [["Cu", "4g", 0.3124, 0, 0], ["Au", "4f", 0.25, 0.25, 0.5], ["Au", "4i", 0, 0.1823, 0], ["Ge", "2c", 0.5, 0, 0.5]], "relaxed_in": "r²SCAN", "starting_structure": "a calculated one from the Alexandria database"}, "values": {"band_gap_eV": 0.0, "band_gap_with_spin_orbit_eV": null}, "ground_state": {"method": "r²SCAN", "program": "dft", "energy_above_hull_meV_per_atom": 95, "band_gap_eV": 0.0, "band_gap_with_spin_orbit_eV": 0.0, "magnetic_order": "none"}, "notes_on_the_results": {"notes": ["HSE06 with spin–orbit coupling wasn't run, since so plain a metal would have no gap with it either."]}, "run_times": {"this_property": ["HSE06 single point with band energies (7 atoms, 128 k-points, bands at 9 k-points): 23 s on 16 vCPUs (AMD EPYC)."]}}